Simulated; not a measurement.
{"material": "amorphous Sn₄₅Zn₂₃W₂₀In₁₂ oxide", "family": "amorphous oxide semiconductors", "design": {"base": "Sn", "second": "W", "second_percent": 20, "third": "In", "third_percent": 12, "fourth": "Zn", "fourth_percent": 23}, "nominal_atomic_percent": {"In": 4.12, "O": 65.64, "Sn": 15.46, "W": 6.87, "Zn": 7.9}, "method": "The learned potential PET-MAD-S 1.6 cooled 6 melts of about 100 atoms (starting temperature 3000 to 3700 K) at 67 to 82 K/ps, with its pressure corrected to DFT's, to 45% of their starting temperature, and then to 300 K in a few ps. r²SCAN+rVV10 then relaxed each glass's atoms and volume at 0 K. Springs kept the hot anions from pairing. So fast a quench leaves more disorder than a real glass has, and the composition may really crystallise or unmix. VASP then calculated the cells in r²SCAN+rVV10 at one k-point, without spin. A cell counts as relaxed if no force is over 0.15 eV/Å. A learned potential proposes how the ions follow a strain or a field, and directions in which it slides are pinned. That can leave one cell's modulus a fifth too high. The moduli are Voigt's averages, an upper bound. Neighbours are counted within 1.32 times the cation's usual distance to its three nearest anions, and their means are over the cations. The mean bond length averages each kind of bond's median. The formation energy is from the elements' crystals and molecules, whose runs had their own cutoff and k-meshes, with no correction. The electrons' responses are plain r²SCAN's. ε∞ is from our DFT code, by perturbation theory on a 3×3×3 mesh, with the cells as VASP had relaxed them. The ions' part of κ is VASP's, with Born charges from a finite field at one k-point. The spectrum is VASP's, of independent electrons on a 3×3×3 mesh, with the empty bands raised by HSE06's shift. Tauc's line is fitted where α is 30,000 to 200,000 per cm, and no gap is given where it ends well below the cells' lowest transitions. The index is at 633 nm, from our DFT code's ε∞, with that spectrum's dispersion.", "check_against_measurements": {"summary": "Against measurements on dense films and bulk glasses of oxides and oxynitrides, this method's mean error, and its root-mean-square error in a change, were: density 1% low and 5% (45 cases); Young's modulus 18% low and 21% (29 cases); index 1% high and 3% (34 cases); dielectric constant κ 3% low and 37% (76 cases); Tauc gap 13% low and 23% (31 cases, and 1 with no value). Over amorphous materials of all sorts, they were 1% high and 2% for 50 bond lengths, and 1% high and 13% for 53 coordination numbers. No formation energy or thermal conductivity was compared. Those cases had ε∞ from VASP's finite field at one k-point, so the index and κ with our DFT code's ε∞ haven't been compared with measurements.", "properties": {"density": {"bar": "met", "least_change_taken_as_resolved": "12%"}, "Young's modulus": {"bar": "missed, with an error in a change of 21% (23% among films), against a bar of 11% and 64% for predicting no change", "least_change_taken_as_resolved": "26%"}, "refractive index": {"bar": "missed, with an error in a change of 4.1% among films, against a bar of 3.5% and 19% for predicting no change", "least_change_taken_as_resolved": "7%"}, "dielectric constant κ": {"bar": "missed, with an error in a change of 37% (45% among films), against a bar of 15% and 90% for predicting no change", "least_change_taken_as_resolved": "57%"}, "mean bond length": {"bar": "missed, with an error in a change of 2.7% among films, against a bar of 2% and 22% for predicting no change", "least_change_taken_as_resolved": "4%"}, "mean coordination number": {"bar": "missed, with an error in a change of 13% (15% among films), against a bar of 10% and 69% for predicting no change", "least_change_taken_as_resolved": "17%"}}}, "density_g_per_cm3": {"mean": 6.518, "standard_error": 0.074, "cells": 6}, "youngs_modulus_gpa": {"mean": 90.381, "standard_error": 5.981, "cells": 6}, "refractive_index": {"mean": 2.109, "standard_error": 0.021, "cells": 4}, "static_dielectric_constant": {"mean": 15.26, "standard_error": 0.64, "cells": 4}, "tauc_gap_ev": {"mean": 3.288, "standard_error": 0.056, "cells": 4}, "mean_coordination": {"mean": 5.357, "standard_error": 0.074, "cells": 6}, "mean_bond_length_angstrom": {"mean": 2.017, "standard_error": 0.002, "cells": 6}, "formation_energy_ev_per_atom": {"mean": -1.847, "standard_error": 0.004, "cells": 6}, "reuss_lower_bound_on_youngs_modulus_gpa": 81.015, "neighbours": {"In": {"O": {"number": 5.875, "median_distance_angstrom": 2.161}}, "O": {"In": {"number": 0.356, "median_distance_angstrom": 2.161}, "Sn": {"number": 1.341, "median_distance_angstrom": 2.055}, "W": {"number": 0.561, "median_distance_angstrom": 1.846}, "Zn": {"number": 0.543, "median_distance_angstrom": 2.005}}, "Sn": {"O": {"number": 5.71, "median_distance_angstrom": 2.055}}, "W": {"O": {"number": 5.286, "median_distance_angstrom": 1.846}}, "Zn": {"O": {"number": 4.479, "median_distance_angstrom": 2.005}}}, "spectrum": {"note": "Near and below the gap it includes the defect states that so fast a quench leaves.", "photon_energy_ev": [2.3, 2.8, 3.3, 3.8, 4.3, 4.8, 5.3, 5.8, 6.3], "epsilon_2": [0.0, 0.007, 0.059, 0.32, 0.811, 1.633, 2.451, 3.17, 3.62]}, "notes_on_the_results": {"remarks": ["HSE06's highest filled and lowest empty levels at Γ, which may be a defect's, lie 3.13, 2.59, 3.25, 2.75 eV apart in the cells. It puts the six levels on each side of the gap 1.14 eV further apart, on average, than r²SCAN does.", "Tauc's line is fitted to the cells' mean r²SCAN spectrum of independent electrons, raised by that much, where α is 30,000 to 200,000 cm⁻¹. α first reaches 10,000 cm⁻¹ at 3.55 eV and 100,000 cm⁻¹ at 4.50 eV.", "The cells' own indices are 2.151, 2.134, 2.094, 2.055, and those cells' mean density is 6.578 g/cm³."]}, "run_times": ["r²SCAN response to a field in our DFT code, 4 runs (99 to 102 atoms): 30 to 32 s each on one H100."]}